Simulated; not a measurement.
{"formula": "Ni5PtSe8", "space_group": "F-43m", "property": "relaxed structure and formation energy", "method": {"name": "r²SCAN", "program": "dft", "known_error": "On magnetic metals in our tests, it missed measured formation enthalpies by 0.08 eV per atom and volumes by 2% on average. Its competing phases and elements may have used any of our builds. Put on one zero, their energies agreed within 0.13 meV per atom in nine of ten, but about one magnetic run in fifty ended in another state."}, "notes": ["A learned potential took the relaxation's first steps, and DFT finished it. No distortion of lower symmetry was looked for, except any that an order of spins or orbitals brings, so the crystal may be unstable against one.", "The values with spin–orbit coupling rest on a further run, with no atom moved and the spins started along c. All the others leave it out.", "The hull is built from a list of measured and predicted phases of these elements, in the same method. Most of those were relaxed by a learned potential and then loosely by DFT, which in a few left the potential's cell as it was.", "In our tests the cohesive energies of 22 transition metals missed by 0.4 eV per atom on average, and a compound carries its elements' errors in proportion.", "The states at the Fermi level are averaged over about 0.1 eV.", "A label such as Ni1 counts that element's sites, in the structure's order.", "The formation energy is relative to ferromagnetic fcc Ni, fcc Pt and trigonal Se.", "Our list of phases has no other structure of this formula, so none was compared.", "Without a U, r²SCAN can turn an insulating sulfide or selenide with moments into a metal, as r²SCAN did GaV₄S₈ in our tests, though most such metals had no gap in HSE06 either."], "caution": "Some of these results are doubtful; see the notes after them.", "structure": {"cell": {"a": 10.038}, "sites": [["Ni", "4a", 0, 0, 0], ["Ni", "16e", 0.626, 0.626, 0.626], ["Pt", "4c", 0.25, 0.25, 0.25], ["Se", "16e", 0.3884, 0.3884, 0.3884], ["Se", "16e", 0.8667, 0.8667, 0.8667]], "relaxed_in": "r²SCAN", "before_relaxation": {"source": "a calculated one from the Alexandria database", "space_group": "F-43m", "cell": {"a": 10.121}, "sites": [["Ni", "4a", 0, 0, 0], ["Ni", "16e", 0.6262, 0.6262, 0.6262], ["Pt", "4c", 0.25, 0.25, 0.25], ["Se", "16e", 0.3888, 0.3888, 0.3888], ["Se", "16e", 0.8662, 0.8662, 0.8662]]}}, "values": {"formation_energy_eV_per_atom": -0.34, "energy_above_hull_meV_per_atom": 41, "cohesive_energy_eV_per_atom": 3.85, "band_gap_eV": 0.0, "states_at_fermi_level_per_eV_per_atom": 0.47, "unenhanced_sommerfeld_coefficient_mJ_per_K2_per_mol_of_atoms": 1.11, "density_g_per_cm3": 7.36, "volume_Å3_per_atom": 18.06, "magnetic_order": "ferrimagnetic", "kind_of_order_is_decided_in_this_method": true, "net_moment_μB_per_formula_unit": 0.73, "formation_energy_with_spin_orbit_eV_per_atom": -0.336, "band_gap_with_spin_orbit_eV": 0.0, "states_at_fermi_level_with_spin_orbit_per_eV_per_atom": 0.48, "dimensions_of_bonding": 3, "is_polar": false, "nearest_neighbours_Å": {"Ni–Se": 2.32, "Pt–Se": 2.41}, "neighbours": {"Ni1": "4 Se at 2.32 Å [NiSe₄ tetrahedron]", "Ni2": "6 Se (3 at 2.39 and 3 at 2.42 Å) [NiSe₆ octahedron, angles 83 to 95°]", "Pt": "4 Se at 2.41 Å [PtSe₄ tetrahedron]", "Se1": "3 Ni at 2.39 Å and 1 Pt at 2.41 Å", "Se2": "4 Ni (1 at 2.32 and 3 at 2.42 Å)"}, "shortest_distances_of_other_pairs_Å": {"Ni–Ni": 3.52}, "lowest_mixture_of_other_formulas": [{"formula": "Ni3Se4", "space_group": "Fd-3m", "share_of_atoms": 0.5, "formation_energy_eV_per_atom": -0.368, "structure_is_from": "the Materials Project"}, {"formula": "NiSe", "space_group": "P6_3/mmc", "share_of_atoms": 0.286, "formation_energy_eV_per_atom": -0.348, "structure_is_from": "the Materials Project"}, {"formula": "PtSe2", "space_group": "P-3m1", "share_of_atoms": 0.214, "formation_energy_eV_per_atom": -0.458, "structure_is_from": "the Materials Project"}], "energy_above_that_mixture_meV_per_atom": 41}, "notes_on_the_results": {"notes": ["Through its 4 Se, Ni1 shares corners with 12 Ni (Ni–Se–Ni 123°). Through its 6 Se, Ni2 shares edges with 6 Ni, and corners with 3 Ni (Ni–Se–Ni 123°) and 3 Pt. Through its 4 Se, Pt shares corners with 12 Ni.", "DFT often gives a metal weak moments that the real one lacks, so this one's may not be real."]}, "run_times": {"relaxation_and_ground_state": ["The learned potential PET-OMat, first guess at the structure, which DFT may not use (14 atoms): 12 s on 4 vCPUs (Intel Xeon).", "r²SCAN single point, 5 runs (14 atoms): from 13 s (6×6×6 k-mesh, light settings) to 41 s (7×7×7 k-mesh, spin-polarised) on 4 vCPUs (AMD EPYC), summing to 2.1 min.", "r²SCAN single point, 4 runs (spin-polarised, light settings): from 28 s (14 atoms, 6×6×6 k-mesh) to 59 s (28 atoms, 108 k-points) on 16 vCPUs, summing to 2.8 min.", "r²SCAN relaxation, 2 runs (14 atoms, 6×6×6 k-mesh, spin-polarised, 5 steps): 22 to 24 s each on 16 vCPUs (AMD EPYC).", "r²SCAN single point with band energies (14 atoms, 7×7×7 k-mesh, bands at 45 k-points, spin-polarised): 26 s on 16 vCPUs (Intel Xeon).", "r²SCAN single point with density of states (14 atoms, 4×4×4 k-mesh, 8×8×8 k-mesh for the density of states, spin-polarised): 25 s on 16 vCPUs (Intel Xeon).", "r²SCAN+SOC single point with density of states (14 atoms, 4×4×4 k-mesh, 8×8×8 k-mesh for the density of states): 51 s on 16 vCPUs (AMD EPYC).", "Together these used 93 vCPU-minutes."]}}